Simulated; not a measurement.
{"formula": "Ag2HgSnS4", "space_group": "I-42m", "property": "point defect", "of": {"defect": "S vacancy"}, "method": {"name": "HSE06 supercell at one k-point, with the atoms held where r²SCAN+rVV10 left them after a search in PBEsol, and corrected for its size", "program": "VASP 6.6.1, with our DFT code for the band gap and the permittivities, and pydefect 0.10.1 for the correction", "known_error": "Seven anion vacancies' levels were 0.5 eV from measured ones on average."}, "notes": ["Only the nearest neighbours are listed, so longer bonds may be left out.", "The remaining notes are on the crystal's structure and ground state.", "r²SCAN+rVV10 puts Cu's and Ag's filled d levels too high, so such a compound's gap is typically 0.6 to 1.1 eV too narrow, and can close."], "caution": "Some of these results are doubtful; see the notes after them.", "values": {"host_band_gap_eV": 0.95, "stable_charges": [2, 0], "further_charges_may_be_stable": true, "transition_levels": [{"charges": "+2/0", "above_valence_band_eV": 0.36, "below_conduction_band_eV": 0.6}]}, "structure": {"cell": {"a": 5.719, "c": 11.889}, "sites": [["Ag", "4d", 0, 0.5, 0.25], ["Hg", "2a", 0, 0, 0], ["Sn", "2b", 0, 0, 0.5], ["S", "8i", 0.2385, 0.2385, 0.3772]], "relaxed_in": "r²SCAN+rVV10", "starting_structure": "a calculated one from the Alexandria database"}, "ground_state": {"method": "r²SCAN+rVV10", "program": "our DFT code", "energy_above_hull_meV_per_atom": 21, "magnetic_order": "none"}, "notes_on_the_results": {"notes": ["Charges from +2 to 0 were calculated, in a supercell of 48 atoms whose images lie 10.8 Å apart. There, at one mean-value k-point, away from Γ, VASP relaxed seven defect structures with PBEsol, and then, with r²SCAN+rVV10, the best at each charge that the defect held. A relaxation stops, often at its first step in the second functional, once it is predicted to gain under 4 meV more in the first or 8 meV in the second, and that gain is counted. One that runs out of steps may have up to 50 meV left. The size correction (after Kumagai and Oba) uses a static permittivity taken as 10.6 to 15.5 by axis. In our DFT code's perturbation theory with r²SCAN a polar vibration is too near zero in frequency to fix the permittivity, and that vibration is taken as real and very soft. That functional gives this crystal a direct gap of only 0.31 eV, so the permittivity is a rough one, from a coarse k-mesh that avoids the points of high symmetry.", "VASP then ran HSE06 on three of the defect's structures and on the perfect cell, with the atoms held. Those are the states that were stable in r²SCAN or might become so, and the hybrid hasn't tested any other charge. The valence-band top is the perfect cell's highest level, moved by r²SCAN's step from its k-point to the true top, and the gap of 1.0 eV is HSE06's by our DFT code. These values leave out spin–orbit coupling, which narrows the ground state's gap by 0.03 eV.", "As the Fermi level rises through the gap, the defect's charge goes from +2 to 0. (+2/0) lies 0.36 eV above the valence-band top and 0.60 eV below the conduction-band bottom. It takes more than one electron at once (negative U), and there the charge +1 lies 0.47 eV higher. No negative state was found to be stable in the gap.", "Counting from the valence-band top, the study from r²SCAN+rVV10's energies, in the same gap, has (+2/0) at 0.29 eV.", "At a charge of +2, one Sn atom nearby moves 1.0 Å away from the site, and then has 3 S at 2.37 Å. At a charge of 0, its nearest Sn (at first 2.42 Å away) moves about 0.6 Å inwards, its 2 nearest Ag (at first 2.53 Å away) move about 0.6 Å outwards, and its nearest Hg (at first 2.57 Å away) moves about 0.7 Å outwards.", "No run was made at a negative charge, since the search stops where PBEsol shows no level of the defect's own for more electrons, so such a state isn't ruled out.", "Another form of this crystal is 3 meV per atom lower, so this one may be unstable to a distortion that this supercell can't hold."]}, "run_times": {"this_property": ["Our DFT code, r²SCAN single point, 2 runs (8 atoms): 8 s (75 k-points) and 12 s (200 k-points) on 4 vCPUs (AMD EPYC).", "Our DFT code, r²SCAN single point with band energies, 3 runs (8 atoms): from 8 s (5×5×5 k-mesh, bands at 4 k-points) to 20 s (147 k-points, bands at 70 k-points) on 4 vCPUs (AMD EPYC), summing to 38 s.", "Our DFT code, HSE06 single point with band energies (8 atoms, 75 k-points, bands at 2 k-points): 48 s on 16 vCPUs (AMD EPYC).", "Our DFT code, HSE06 single point (8 atoms, 75 k-points): 25 s on 16 vCPUs (AMD EPYC).", "Our DFT code, r²SCAN DFPT permittivity and Born charges with their ground state (8 atoms, 75 k-points): 7.8 min on 4 vCPUs (AMD EPYC).", "Our DFT code, r²SCAN DFPT Γ-point phonons with their ground state (8 atoms, 75 k-points): 7.5 min on 16 vCPUs (AMD EPYC).", "pydefect, finite-size charge corrections, 9 runs: 2 to 4 s each on 4 vCPUs (AMD EPYC), summing to 31 s.", "Its runs, timed or not, include those on the perfect crystal, and the semilocal search for the defect's structures."]}}